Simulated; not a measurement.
{"formula": "LiHo3Ge2O8F2", "space_group": "C2/c", "property": "point defect", "of": {"defect": "interstitial H"}, "method": {"name": "HSE06 supercell at one k-point, with the atoms held where r²SCAN left them after a search in PBEsol, and corrected for its size", "program": "VASP 6.6.1, with our DFT code for the band gap and the permittivities, and pydefect 0.10.1 for the correction", "known_error": "Hydrogen's levels were 0.09 eV from measured ones on average in eight semiconductors, though in wide gaps it came out deep where a shallow state is also seen."}, "notes": ["Charges from +1 to −1 were calculated, in a supercell of 96 atoms whose images lie 11.6 Å apart. There, at one mean-value k-point, away from Γ, VASP relaxed eleven defect structures with PBEsol, and then, with r²SCAN, the best at each charge that the defect held. A relaxation stops, often at its first step in the second functional, once it is predicted to gain under 4 meV more in the first or 8 meV in the second, and that gain is counted. One that runs out of steps may have up to 50 meV left. The size correction (after Kumagai and Oba) uses a static permittivity of 11.4 to 16.5 by axis.", "Only its likeliest places were calculated, so a lower one may have been missed. Only the nearest neighbours are listed, so longer bonds may be left out.", "The remaining notes are on the crystal's structure and ground state.", "Ho is calculated as trivalent, with its 4f electrons held in the core, so their moment and levels are left out. Its PAW file is pslibrary's, regenerated with an added f projector that was set by agreement with VASP.", "The gap in r²SCAN is usually too narrow, but the 4f levels that are left out, above all Pr's and Tb's, can really lie inside a wide gap, and make the real one narrower still."], "caution": "Some of these results are doubtful; see the notes after them.", "values": {"host_band_gap_eV": 6.18, "stable_charges": [1, -1], "transition_levels": [{"charges": "+1/-1", "above_valence_band_eV": 4.25, "below_conduction_band_eV": 1.93}]}, "structure": {"cell": {"a": 17.533, "b": 5.04, "c": 11.574, "beta": 130.71}, "sites": [["Li", "4c", 0.25, 0.25, 0], ["Ho", "4e", 0, 0.7104, 0.25], ["Ho", "8f", 0.1212, 0.2939, 0.1496], ["Ge", "8f", 0.1455, 0.2645, 0.4901], ["O", "8f", 0.0329, 0.4229, 0.4283], ["O", "8f", 0.1321, 0.0796, 0.9756], ["O", "8f", 0.1556, 0.4313, 0.3665], ["O", "8f", 0.2285, 0.4055, 0.6712], ["F", "8f", 0.0701, 0.0929, 0.6676]], "relaxed_in": "r²SCAN", "starting_structure": "a measured one from the Crystallography Open Database"}, "ground_state": {"method": "r²SCAN", "program": "our DFT code", "energy_above_hull_meV_per_atom": 7, "magnetic_order_without_4f_moments": "none"}, "notes_on_the_results": {"notes": ["VASP then ran HSE06 on three of the defect's structures and on the perfect cell, with the atoms held. Those are the states that were stable in r²SCAN or might become so, and the hybrid hasn't tested any other charge. The valence-band top is the perfect cell's highest level, moved by r²SCAN's step from its k-point to the true top, and the gap of 6.2 eV is HSE06's by our DFT code. The 4f electrons of Ho are held in the core, so any band edge, level or trapping that they would bring is left out.", "As the Fermi level rises through the gap, the defect's charge goes from +1 to −1. (+1/−1) lies 4.25 eV above the valence-band top and 1.93 eV below the conduction-band bottom. It takes more than one electron at once (negative U), and there the charge 0 lies 0.94 eV higher.", "Counting from the valence-band top, the study from r²SCAN's energies, in the same gap, has (+1/−1) at 4.18 eV.", "At a charge of +1, it has 1 O at 1.01 Å. At a charge of −1, it has 1 Ge at 1.73 Å and 1 Ho at 2.10 Å.", "HSE06 often makes so wide a gap too narrow, by a few tenths of an eV or, in the widest, by over 2 eV, so levels may lie further from one edge or both than is given, and one just inside the true gap may be missed."]}, "run_times": {"this_property": ["Our DFT code, r²SCAN single point (32 atoms, 24 k-points): 35 s on 4 vCPUs (Intel Xeon).", "Our DFT code, HSE06 single point (32 atoms, 24 k-points): 2.0 min on 16 vCPUs (AMD EPYC).", "Our DFT code, r²SCAN single point with band energies (32 atoms, 72 k-points, bands at 4 k-points): 17 s on 16 vCPUs (Intel Xeon).", "Our DFT code, r²SCAN DFPT Γ-point phonons, permittivity and Born charges with their ground state (32 atoms, 24 k-points, 24-point k-mesh for the field's response in a reduced basis): 26 min on 16 vCPUs (Intel Xeon).", "pydefect, finite-size charge corrections, 13 runs: 2 to 3 s each on 4 vCPUs, summing to 29 s.", "Its runs, timed or not, include those on the perfect crystal, and the semilocal search for the defect's structures."]}}